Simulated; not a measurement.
{"subject": "Segregation of Mo to the coincidence interface of Rh(111) with N-terminated TiN(111)", "series": ["Guests at the coincidence interface of Rh(111) with N-terminated TiN(111), in which the guest changes", "Mo at the interfaces of Rh (fcc), in which the other material or the faces that meet changes"], "method": "Plane-wave PAW r²SCAN, at a cutoff of 510 eV, with no spin–orbit coupling, zero-point energy or entropy. The periodic cell has 187 sites and one guest for every 1.00 nm² of the interface, 10.7 Å from its images. Its size is fixed, and its second interface, whose atoms are held, is 12.7 Å away across the Rh. The learned potential PET-MAD proposed forms at the interface from 27 starts. r²SCAN relaxed 7 of those forms, mostly the likeliest to be lowest. The perfect crystal, in a cell of 108 sites, was searched likewise. The starts had the guest both on sites and in holes, and an atom that it replaces goes to the perfect crystal. A guest beside a vacancy wasn't tried, and a large one may lie lower there. Nor was it tried on the sites of the TiN or inside that, where it may lie lower. Relaxations ran to 0.015 eV/Å, looser than the program's default, on 4 k-points with a Gaussian smearing of 0.25 eV. Each energy is a single point on 25 k-points, at a smearing of 0.15 eV, with a search for lower electronic states, extrapolated to no smearing. In those the program solves a few k-points and interpolates to the rest, which isn't its default, and the search's trials take a coarser mesh. The other cells' meshes are about as dense. The other methods are such single points on r²SCAN's lowest structures, scaled to their own volume of Rh: PBEsol (480 eV, lengths × 0.9943) and RPBE (480 eV, lengths × 1.0142). Neighbours are an element's atoms up to 1.25 times as far as its nearest. A segregation energy is a form's energy less that of the guest's lowest form in the perfect crystal, so a negative one means that the interface binds it. Whether the guest would dissolve or precipitate isn't tested.", "known_errors": "In our tests on 6 cases at interfaces, twice the area moved the lowest segregation energy by 0.04 eV on average (8% of the mean size, and at most 0.11 eV), and the change in the work of separation by 0.07 eV on average (8% of the mean size, and at most 0.18 eV). Harder searches on other potentials found a form over 0.05 eV lower, in the bulk or at the interface, in none of 20 random cases, and on the faces in 4 of 20. None of those tests had a compound wire or SiO2. ", "lab_check": "Too few measurements could be compared to pass or fail our segregation energies at interfaces. Against the only one, a loosely measured enthalpy at Al's interface with Al₂O₃, r²SCAN bound the guest too weakly, by 57% of the measured size.", "clean_interface": {"method": "r²SCAN", "surface_cells_of_wire_and_partner": [16, 13], "angle_between_their_shortest_lattice_vectors_deg": 13.9, "wire_strain_percent": 0, "partner_principal_strains_percent": [-0.4, -0.4], "wire_thickness_A": 12.7, "partner_thickness_A": 8.9, "wire_atoms_in_a_full_layer": 16, "wire_atoms_added_at_the_interface": 0, "wires_outer_layers": [{"atoms": 16, "spacing_from_the_partners_first_layer_A": 1.83}], "pairs_across_the_interface": {"Rh-N": {"shortest_A": 1.98, "within_2.56_A": {"pairs_per_nm2": 19.0, "mean_A": 2.12}}, "Rh-Ti": {"shortest_A": 2.86, "within_3.62_A": {"pairs_per_nm2": 33.0, "mean_A": 3.22}}}, "work_of_separation_J_m2": 2.13, "work_of_parting_one_layer_within_the_wire_J_m2": 4.41, "found_by": "learned potentials' searches over translations and the number of the wire's atoms, with the lowest forms relaxed in r²SCAN. The orientation and termination were chosen, and the interface was kept sharp."}, "in_the_perfect_crystal": [{"form": "in place of Rh", "r²SCAN": {"site_without_the_guest": {"neighbours": "12 Rh at a mean 2.69 Å", "Voronoi_volume_A3": 13.7}, "guest_to_neighbours_A": {"Rh": [2.67, 2.67, 2.67, 2.67, 2.67, 2.67, 2.67, 2.67, 2.67, 2.67, 2.67, 2.67]}, "guest_Voronoi_volume_A3": 13.5, "largest_move_of_the_host_A": 0.03, "guest_Bader_charge_e": 1.08, "guest_Hirshfeld_moment_muB": 0.0}, "PBEsol": {"guest_Hirshfeld_moment_muB": 0.0}, "RPBE": {"guest_Hirshfeld_moment_muB": 0.0}}], "at_the_interface": [{"form": "in place of Rh, 0.9 Å from the plane", "such_places_per_nm2": 3.0, "r²SCAN": {"site_without_the_guest": {"neighbours": "1 N at a mean 2.14 Å and 9 Rh at a mean 2.68 Å", "Voronoi_volume_A3": 13.0}, "guest_off_that_site_A": 0.51, "guest_to_neighbours_A": {"N": [2.07, 2.2, 2.23], "Rh": [2.61, 2.67, 2.68, 2.69, 2.77, 2.81, 2.94, 2.94, 3.01]}, "guest_Voronoi_volume_A3": 12.2, "largest_move_of_the_host_A": 0.23, "guest_Bader_charge_e": 1.39, "guest_Hirshfeld_moment_muB": 0.0, "segregation_energy_eV": -0.47}, "PBEsol": {"guest_Hirshfeld_moment_muB": 0.0}, "RPBE": {"guest_Hirshfeld_moment_muB": 0.0}}, {"form": "in place of Rh, 0.9 Å from the plane (the tightest site)", "such_places_per_nm2": 3.0, "r²SCAN": {"site_without_the_guest": {"neighbours": "2 N at a mean 2.25 Å, 9 Rh at a mean 2.70 Å and 1 Ti at a mean 2.87 Å", "Voronoi_volume_A3": 12.8}, "guest_to_neighbours_A": {"N": [2.12, 2.15], "Rh": [2.57, 2.6, 2.67, 2.68, 2.69, 2.7, 2.73, 2.83, 2.84]}, "guest_Voronoi_volume_A3": 12.3, "largest_move_of_the_host_A": 0.12, "guest_Bader_charge_e": 1.33, "guest_Hirshfeld_moment_muB": 0.0, "segregation_energy_eV": -0.31}}, {"form": "in place of Rh, 3.1 Å from the plane", "such_places_per_nm2": 1.0, "r²SCAN": {"site_without_the_guest": {"neighbours": "12 Rh at a mean 2.68 Å", "Voronoi_volume_A3": 13.6}, "guest_to_neighbours_A": {"Rh": [2.63, 2.63, 2.63, 2.64, 2.64, 2.64, 2.68, 2.68, 2.68, 2.71, 2.71, 2.71]}, "guest_Voronoi_volume_A3": 13.4, "largest_move_of_the_host_A": 0.03, "guest_Bader_charge_e": 1.12, "guest_Hirshfeld_moment_muB": 0.0, "segregation_energy_eV": -0.29}}, {"form": "in place of Rh, 0.9 Å from the plane", "such_places_per_nm2": 3.0, "r²SCAN": {"site_without_the_guest": {"neighbours": "1 N at a mean 2.13 Å, 9 Rh at a mean 2.69 Å and 1 Ti at a mean 2.86 Å", "Voronoi_volume_A3": 12.9}, "guest_off_that_site_A": 0.38, "guest_to_neighbours_A": {"N": [2.09, 2.2, 2.29], "Rh": [2.58, 2.62, 2.63, 2.69, 2.76, 2.8, 2.88, 2.89, 2.92], "Ti": [2.74]}, "guest_Voronoi_volume_A3": 12.1, "largest_move_of_the_host_A": 0.24, "guest_Bader_charge_e": 1.4, "guest_Hirshfeld_moment_muB": 0.0, "segregation_energy_eV": -0.28}}, {"form": "in place of Rh, 3.1 Å from the plane", "such_places_per_nm2": 3.0, "r²SCAN": {"site_without_the_guest": {"neighbours": "12 Rh at a mean 2.68 Å", "Voronoi_volume_A3": 13.7}, "guest_to_neighbours_A": {"Rh": [2.61, 2.62, 2.63, 2.65, 2.66, 2.67, 2.67, 2.68, 2.69, 2.71, 2.71, 2.71]}, "guest_Voronoi_volume_A3": 13.4, "largest_move_of_the_host_A": 0.1, "guest_Bader_charge_e": 1.11, "guest_Hirshfeld_moment_muB": 0.0, "segregation_energy_eV": -0.18}}, {"form": "in place of Rh, 3.1 Å from the plane (the roomiest site)", "such_places_per_nm2": 3.0, "r²SCAN": {"site_without_the_guest": {"neighbours": "12 Rh at a mean 2.69 Å", "Voronoi_volume_A3": 13.8}, "guest_to_neighbours_A": {"Rh": [2.62, 2.63, 2.64, 2.65, 2.65, 2.67, 2.68, 2.68, 2.69, 2.7, 2.71, 2.71]}, "guest_Voronoi_volume_A3": 13.5, "largest_move_of_the_host_A": 0.08, "guest_Bader_charge_e": 1.1, "guest_Hirshfeld_moment_muB": 0.0, "segregation_energy_eV": -0.1}}], "lowest_form": {"segregation_energy_eV": {"r²SCAN": -0.47, "PBEsol": -0.73, "RPBE": -0.47}, "agreement": "The methods agree on the sign. In r²SCAN, PBEsol and RPBE the interface binds the guest. They span 0.26 eV, or 36% of the largest."}, "cohesion": {"method": "The cell is parted between its two materials by 13 Å of vacuum, with a dipole correction, and relaxed. The change in the work of separation is the guest's energy on the faces less that in its lowest form at the interface (Rice and Wang's measure), so a positive one strengthens it and a negative one embrittles it. This is ideal brittle parting, with no plasticity, and it matters only as far as the guest gathers there. r²SCAN relaxed 5 of the potential's forms on the faces. The two materials stay joined at the cell's second interface.", "lab_check": "This sort missed its lab check, of the sign of a guest's effect on adhesion. With the guest in the lowest form that counted on either face, r²SCAN (in some cases r²SCAN+rVV10) had the right sign in 12 of 13 cases where it lowers a measured adhesion, and in 6 of 11 where it raises one (3 of 11 before we found values on oxides' faces unsound, and stopped counting them). With the guest kept on the wire's face those were 9 of 13 and 9 of 11. Most of the measurements are loose, and a bare face can be far more reactive than a real one.", "doubts": ["Some of these results are doubtful; see the notes after them."], "with_the_guest_on_the_face_of_the_wire": {"form": "in place of Rh, 2.1 Å beneath the outermost plane of the face of Rh", "r²SCAN": {"site_without_the_guest": {"neighbours": "12 Rh at a mean 2.68 Å", "Voronoi_volume_A3": 13.5}, "guest_to_neighbours_A": {"Rh": [2.59, 2.59, 2.6, 2.66, 2.66, 2.66, 2.66, 2.66, 2.67, 2.73, 2.73, 2.74]}, "guest_Voronoi_volume_A3": 13.3, "largest_move_of_the_host_A": 0.03, "guest_Bader_charge_e": 1.13, "guest_Hirshfeld_moment_muB": 0.04, "change_in_work_function_eV": -0.04, "segregation_energy_eV": -0.3}, "PBEsol": {"guest_Hirshfeld_moment_muB": 0.0}, "RPBE": {"guest_Hirshfeld_moment_muB": 0.0}, "change_in_work_of_separation_eV_per_guest": {"r²SCAN": 0.17, "PBEsol": 0.45, "RPBE": 0.19}, "at_this_coverage": {"r²SCAN": {"J_m2": 0.03, "percent_of_the_clean_work": 1.3}}, "agreement": "The methods agree on the sign. In r²SCAN, PBEsol and RPBE it raises the work of separation of the interface. They span 0.28 eV, or 62% of the largest."}, "with_the_guest_on_the_face_of_the_other_material": {"form": "added, 1.0 Å beyond the outermost plane of the face of TiN", "r²SCAN": {"guest_to_neighbours_A": {"N": [1.86, 1.86, 1.86]}, "largest_move_of_the_host_A": 0.28, "guest_Bader_charge_e": 1.71, "guest_Hirshfeld_moment_muB": 0.74, "change_in_work_function_eV": -1.61, "segregation_energy_eV": 0.37}, "PBEsol": {"guest_Hirshfeld_moment_muB": 0.48}, "RPBE": {"guest_Hirshfeld_moment_muB": 0.6}, "change_in_work_of_separation_eV_per_guest": {"r²SCAN": 0.84, "PBEsol": 0.42, "RPBE": 0.78}, "at_this_coverage": {"r²SCAN": {"J_m2": 0.13, "percent_of_the_clean_work": 6.3}}, "agreement": "The methods agree on the sign. In r²SCAN, PBEsol and RPBE it raises the work of this parting, which isn't the easiest. They span 0.42 eV, or 50% of the largest."}, "notes_on_the_results": {"doubts": ["In r²SCAN, on the faces, the cell without the guest is magnetic, which may be an artefact."]}}, "structure": {"about": "The lowest form at the interface, relaxed in r²SCAN, in Å, from the guest outwards. The interface is normal to z.", "cell": [[10.749, 0.0, 0.0], [-5.375, 9.309, 0.0], [-5.375, 3.103, 21.653]], "atoms": "Mo 0.00 0.00 0.00; N -1.48 0.41 1.39; N 0.59 -1.60 1.39; N 1.32 1.18 1.35; Rh 1.17 -2.28 -0.45; Rh 1.34 2.26 -0.43; Rh 2.64 -0.03 -0.41; Rh -2.66 0.16 -0.34; Rh -1.54 -2.27 -0.40; Rh -1.31 2.46 -0.39; Rh -0.14 -1.46 -2.54; Rh 1.25 0.79 -2.54; Ti -1.07 -1.24 2.48; Ti -0.28 1.72 2.46; Rh -1.41 0.86 -2.51; Ti 1.89 -0.46 2.42; N -2.29 -2.39 1.49; N -0.67 3.37 1.40; N 0.19 0.00 3.74; N 3.50 -0.97 1.36; Rh 2.59 -1.51 -2.60; Rh -2.81 -1.47 -2.56; Ti -3.15 0.89 2.45; Rh -0.06 3.19 -2.57; Ti 1.03 -3.31 2.42; Ti 2.61 2.40 2.38; Rh 3.94 -2.24 -0.39; N -4.38 -0.26 1.42; Rh -0.11 -4.60 -0.44; Rh 4.02 2.32 -0.42; N -3.58 2.58 1.52; N -2.71 -0.73 3.77; N -1.89 2.14 3.75; Rh -4.04 2.44 -0.42; Rh 1.23 -3.81 -2.59; N -0.63 -2.87 3.78; Rh 3.96 0.82 -2.59; N 1.01 2.85 3.74; Rh -1.45 -3.81 -2.58; Rh 2.61 3.13 -2.59; N 2.26 -2.14 3.75; N 2.24 4.08 1.49; N 2.67 -3.83 1.48; N 3.08 0.70 3.75; Rh -4.10 0.86 -2.56; Rh -2.76 3.19 -2.59; Rh 1.22 -0.70 -4.75; Rh -0.12 1.62 -4.75; Rh -1.46 -0.69 -4.75; Ti -3.96 -1.94 2.44; Ti -2.34 3.80 2.39; Ti -1.89 -4.06 2.42; Ti -1.44 0.47 4.96; Ti 0.56 4.55 2.44; Rh 2.60 -4.52 -0.40; Ti 0.63 -1.65 4.96; Ti 1.42 1.18 4.95; Ti 3.91 -2.62 2.44; Ti 4.73 0.23 2.43; Rh -5.34 0.05 -0.37; Rh -0.12 -3.03 -4.78; Rh 2.57 1.62 -4.78; Rh -2.80 1.62 -4.77; Ti -2.29 -2.39 4.97; Ti -0.64 3.33 4.95; Rh 3.94 -3.80 -2.57; Rh 5.28 -1.48 -2.59; Ti 3.51 -0.98 4.98; Rh 2.57 -3.03 -4.77; Rh 3.91 -0.71 -4.77; N -4.78 1.41 3.77; N -3.54 -3.59 3.77; Rh -2.81 -3.02 -4.76; Rh 1.22 3.95 -4.76; Rh -4.14 -0.70 -4.75; N -1.05 5.01 3.76; Rh -1.46 3.95 -4.77; N -1.03 -1.20 6.16; N -0.21 1.66 6.17; N 1.86 -0.49 6.17; N 5.57 -3.11 1.36; Ti -5.22 3.09 2.41; N 5.15 -1.45 3.76; Ti -3.51 2.59 4.96; Ti -4.36 -0.26 4.99; Ti 2.70 -3.83 4.96; Rh -5.46 3.17 -2.59; N -6.47 1.91 1.51; Rh -0.14 0.07 -6.94; N -3.95 4.30 3.77; N -3.10 0.94 6.17; Rh 6.60 -2.31 -0.38; Rh 5.32 -4.61 -0.34; N 1.04 -3.36 6.13; N 2.68 2.37 6.16; Rh 1.21 -2.25 -6.96; Rh 2.55 0.07 -6.96; Rh -4.14 3.95 -4.77; Rh -5.49 1.62 -4.77; Rh 1.21 2.41 -6.95; Rh -1.48 -2.25 -6.97; Ti 0.21 -0.02 7.49; Rh -1.48 2.41 -6.95; N -5.59 4.78 1.54; Rh -2.83 0.08 -6.96; N -2.27 3.80 6.16; N -3.94 -1.92 6.21; N 0.62 4.51 6.17; Rh 5.26 -3.03 -4.76; N 3.94 -2.64 6.20; Ti -2.66 -0.69 7.49; Ti -1.84 2.13 7.49; Ti -0.58 -2.87 7.50; Rh 6.63 -3.82 -2.57; Ti 1.06 2.83 7.49; Ti 5.58 -3.10 5.00; Ti 3.07 0.68 7.49; Ti 2.31 -2.22 7.54; Rh 3.89 -2.25 -6.97; Rh -0.14 -4.57 -6.96; Rh 3.89 2.41 -6.96; Ti -6.44 1.88 4.96; Rh -4.17 2.40 -6.96; N -6.85 3.56 3.77; N -5.18 3.08 6.13; N 0.66 -1.70 8.43; N -5.99 0.21 6.20; N -1.42 0.45 8.56; Rh 5.23 0.08 -6.97; Rh 2.55 -4.57 -6.97; N 1.46 1.18 8.56; Ti -5.59 4.77 4.95; N -2.20 -2.37 8.42; Ti -3.46 -3.57 7.54; Ti -0.98 4.96 7.49; Ti -4.79 1.42 7.54; N -0.61 3.31 8.56; Rh -6.84 3.95 -4.77; Rh 1.18 0.87 -9.14; Rh 7.97 -4.69 -0.40; Rh -0.12 -1.46 -9.14; N 3.48 -0.98 8.55; Rh -1.50 0.86 -9.14; Ti -3.91 4.24 7.50; N -3.51 2.59 8.43; Ti -5.56 -1.46 7.63; N -4.30 -0.21 8.55; Rh 2.55 -1.47 -9.16; Rh -0.17 3.19 -9.14; Rh -2.84 -1.46 -9.16; Rh 5.24 -4.57 -6.96; Rh 6.58 -2.25 -6.97; Rh 3.86 0.87 -9.16; Rh 1.21 -3.82 -9.16; Rh 2.51 3.22 -9.14; Rh -1.50 -3.75 -9.16; Rh -2.86 3.15 -9.14; Rh -4.21 0.84 -9.16; Rh -0.26 0.10 10.31; N -2.66 5.40 8.42; Rh 2.55 0.13 10.26; Rh 1.08 -2.17 10.33; Rh 5.21 -1.46 -9.14; Rh 1.18 2.36 10.31; Rh 3.87 -3.81 -9.16; Rh -2.87 0.03 10.26; Ti -8.52 4.04 4.96; Rh -1.49 2.48 10.31; Rh -1.60 -2.30 10.33; N 5.63 -3.17 8.55; Ti -6.83 3.57 7.50; N -6.45 1.91 8.42; N -7.24 5.23 6.14; N -5.56 4.75 8.38; Rh -5.57 3.17 -9.15; Rh 3.79 -2.13 10.33; Rh -0.25 4.78 10.26; Rh -4.13 2.46 10.33; Rh -4.28 -2.33 10.33; Rh 7.93 -4.57 -6.95; Rh -5.45 0.09 10.33; Rh -2.90 4.85 10.33; Rh 6.54 -3.77 -9.16; Rh -6.81 2.39 10.33; N -8.46 4.06 8.43; Rh -5.56 4.75 10.36; Rh -8.26 4.66 10.33"}, "run_times": ["relaxations with the learned potential PET-MAD, which propose the guest's sites, 3 runs (108 to 187 atoms): 95 to 264 s each on 16 vCPUs (AMD EPYC).", "r²SCAN relaxation, 4 runs (108 to 109 atoms): 101 to 615 s each on 8 vCPUs (AMD EPYC, Intel Xeon).", "r²SCAN single point, with a search for lower electronic states, in the DFT code, 3 runs (108 to 187 atoms): 35 to 181 s each on one H200.", "r²SCAN single point, with a search for lower electronic states, in the DFT code, 6 runs (108 to 187 atoms): 342 to 2,048 s each on 16 vCPUs (AMD EPYC, Intel Xeon).", "PBEsol stresses of the perfect crystal, for its lattice, in the DFT code (1 atoms): 6 s on 16 vCPUs (AMD EPYC).", "PBEsol single point, with a search for lower electronic states, in the DFT code, 3 runs (108 to 187 atoms): 22 to 75 s each on one H200.", "PBEsol single point, with a search for lower electronic states, in the DFT code, 4 runs (108 to 188 atoms): 25 to 65 s each on one H100.", "RPBE stresses of the perfect crystal, for its lattice, in the DFT code (1 atoms): 5 s on 16 vCPUs (AMD EPYC).", "RPBE single point, with a search for lower electronic states, in the DFT code, 4 runs (108 to 187 atoms): 22 to 78 s each on one H200.", "r²SCAN relaxation, 2 runs (187 atoms): 14 to 25 s each on one H200.", "r²SCAN relaxation, 15 runs (187 to 188 atoms): 286 to 1,242 s each on 16 vCPUs (AMD EPYC, Intel Xeon).", "r²SCAN single point, with a search for lower electronic states, in the DFT code, in which at least one calculation stopped for want of memory: 103 s on 16 vCPUs (Intel Xeon).", "r²SCAN single point, with a search for lower electronic states, in the DFT code (187 atoms): 1,179 s on 32 vCPUs (Intel Xeon).", "PBEsol single point, with a search for lower electronic states, in the DFT code (187 atoms): 684 s on 16 vCPUs (Intel Xeon).", "RPBE single point, with a search for lower electronic states, in the DFT code (187 atoms): 634 s on 16 vCPUs (AMD EPYC).", "r²SCAN single point, with a search for lower electronic states, in the DFT code, 4 runs (187 to 188 atoms): 80 to 227 s each on one H100.", "r²SCAN relaxation (188 atoms): 60 s on one H100.", "RPBE single point, with a search for lower electronic states, in the DFT code, 3 runs (187 to 188 atoms): 46 to 58 s each on one H100."]}